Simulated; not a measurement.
{"formula": "(C2H6OS)(CHBr3)", "space_group": "Cc", "property": "relaxed structure and formation energy", "method": {"name": "r²SCAN+rVV10", "program": "dft", "known_error": "On molecular and organic crystals with hydrogen in our tests, none with a Hubbard U, it put 14 formation energies 0.1 eV per atom below their measured enthalpies, and made volumes 5% too small, on average. Its competing phases and elements may have used any of our builds. Put on one zero, their energies agreed within 0.13 meV per atom in nine of ten, but about one magnetic run in fifty ended in another state."}, "notes": ["The hull is built from a list of measured and predicted phases of these elements, in the same method. Most of those were relaxed by a learned potential and then loosely by DFT, which in a few left the potential's cell as it was.", "The formation energy leaves out zero-point energy, which matters with so much hydrogen.", "The cohesive energy is relative to free atoms, and not to free molecules.", "An organic compound can lie far above the hull and still keep, since its bonds change only over high barriers.", "A label such as C1 counts that element's sites, in the structure's order.", "The formation energy is relative to graphite, H₂ molecules, O₂ molecules, orthorhombic S₈ and solid Br₂.", "Our list of phases has no other structure of this formula, so none was compared.", "In a crystal of molecules, the gap in r²SCAN+rVV10 was typically 35 to 45% narrower than by G₀W₀ in our tests."], "structure": {"cell": {"a": 7.989, "b": 9.495, "c": 11.307, "beta": 94.44}, "sites": [["C", "4a", 0, 0.0252, 0], ["C", "4a", 0.0113, 0.3519, 0.7683], ["C", "4a", 0.374, 0.1077, 0.7364], ["H", "4a", 0.0359, 0.3653, 0.6754], ["H", "4a", 0.1068, 0.2865, 0.8147], ["H", "4a", 0.2499, 0.0609, 0.7411], ["H", "4a", 0.3728, 0.2184, 0.7612], ["H", "4a", 0.3876, 0.1944, 0.2761], ["H", "4a", 0.4127, 0.438, 0.428], ["H", "4a", 0.4174, 0.0956, 0.6479], ["O", "4a", 0.1891, 0.4178, 0.3251], ["S", "4a", 0.018, 0.4804, 0.3416], ["Br", "4a", 0.1085, 0.1423, 0.4436], ["Br", "4a", 0.1588, 0.1751, 0.0423], ["Br", "4a", 0.3676, 0.4819, 0.1321]], "relaxed_in": "r²SCAN+rVV10", "before_relaxation": {"source": "a measured one from the Crystallography Open Database", "space_group": "Cc", "cell": {"a": 7.956, "b": 9.677, "c": 12.063, "beta": 94.92}, "sites": [["C", "4a", 0, 0.0177, 0], ["C", "4a", 0.0143, 0.3574, 0.7672], ["C", "4a", 0.3893, 0.1099, 0.7382], ["H", "4a", 0.0367, 0.3693, 0.6909], ["H", "4a", 0.0956, 0.2951, 0.8031], ["H", "4a", 0.2771, 0.0737, 0.7394], ["H", "4a", 0.3894, 0.2062, 0.7572], ["H", "4a", 0.403, 0.1801, 0.2705], ["H", "4a", 0.4176, 0.4516, 0.44], ["H", "4a", 0.4264, 0.0989, 0.665], ["O", "4a", 0.2013, 0.4242, 0.3249], ["S", "4a", 0.0275, 0.4808, 0.3358], ["Br", "4a", 0.1127, 0.1423, 0.4489], ["Br", "4a", 0.1616, 0.1678, 0.0323], ["Br", "4a", 0.3815, 0.4802, 0.1279]]}}, "values": {"formation_energy_eV_per_atom": -0.186, "energy_above_hull_meV_per_atom": 209, "cohesive_energy_eV_per_atom": 3.51, "band_gap_eV": 3.34, "gap_is_direct": false, "least_direct_gap_eV": 3.42, "density_g_per_cm3": 2.57, "volume_Å3_per_atom": 14.25, "magnetic_order": "none", "dimensions_of_bonding": 0, "is_polar": true, "nearest_neighbours_Å": {"C–H": 1.09, "O–S": 1.52, "C–Br": 1.94}, "neighbours": {"C1": "1 H at 1.09 Å and 3 Br at 1.94 Å", "C2 and C3": "3 H at 1.09 Å and 1 S at 1.79 to 1.80 Å", "H1, H2, H3, H4, H5, H6 and H7": "1 C at 1.09 Å", "O": "1 S at 1.52 Å", "S": "1 O at 1.52 Å and 2 C at 1.79 and 1.80 Å", "Br1, Br2 and Br3": "1 C at 1.94 Å"}, "lowest_mixture_of_other_formulas": [{"formula": "(H3O)Br", "space_group": "R3m", "share_of_atoms": 0.333, "formation_energy_eV_per_atom": -0.827, "structure_is_from": "the Materials Project"}, {"formula": "H3SBr", "space_group": "R3m", "share_of_atoms": 0.333, "formation_energy_eV_per_atom": -0.253, "structure_is_from": "OQMD"}, {"formula": "C", "share_of_atoms": 0.2}, {"formula": "HBr", "space_group": "Cmc2_1", "share_of_atoms": 0.133, "formation_energy_eV_per_atom": -0.264, "structure_is_from": "the Materials Project"}], "energy_above_that_mixture_meV_per_atom": 209}, "measured": ["Measured at 225 K: a = 7.956 Å, b = 9.677 Å, c = 12.063 Å and β = 94.92° (Yufit et al., CrystEngComm, 2012; COD 7214896). The relaxed volume is 7.6% smaller. In the measured cell, the relaxed fractional coordinates put every atom but H within 0.13 Å of its measured place, and every H within 0.23 Å. A measured place of H is often rough, above all where it was found with X-rays, which hardly see H and put it too near the atom that it is bonded to.", "Measured: volume 15.42 Å³/atom (225 K, diffraction)."], "notes_on_the_results": {"notes": ["DFT reaches this structure both by itself and after a learned potential has taken the relaxation's first steps. No distortion of lower symmetry was looked for, except any that an order of spins or orbitals brings, so the crystal may be unstable against one.", "Its volume ends 8% smaller and its cell's c ends 6% shorter than in the measured structure from which it began. The calculation leaves out thermal and zero-point expansion.", "The strongest bonds, judged by their lengths, form separate C₂H₆OS and CHBr₃ groups, and the shortest contact between those is H–O at 2.06 Å. Between atoms other than H it is O–Br at 2.77 Å.", "No moments survive from a start with parallel spins.", "The band gap is indirect, from Γ to a point near k = (0.68, 0.04, −0.25). The least direct gap lies at the zone-boundary point k = (0, 1, 0). Here k is in the reciprocal axes of the conventional cell."]}, "run_times": {"relaxation_and_ground_state": ["The learned potential PET-MAD, first guess at the structure, which DFT may not use (30 atoms): 23 s on 4 vCPUs (AMD EPYC).", "r²SCAN+rVV10 single point, 2 runs (30 atoms, 24 k-points, spin-polarised): 12 to 14 s each on 16 vCPUs (AMD EPYC).", "r²SCAN+rVV10 relaxation, 4 runs (30 atoms): from 8 s (18 k-points, 2 steps) to 20 s (24 k-points, 12 steps) on 16 vCPUs (AMD EPYC), summing to 55 s.", "r²SCAN+rVV10 single point with band energies, 3 runs (30 atoms, 24 k-points): from 8 s (bands at 15 k-points) to 22 s (bands at 79 k-points) on 16 vCPUs (AMD EPYC), summing to 41 s.", "Together these used 34 vCPU-minutes."]}}